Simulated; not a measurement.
{"formula": "Sr5Rh2", "space_group": "C2/c", "property": "plasma frequency and Fermi velocity", "method": {"name": "r²SCAN", "program": "The DFT code and BoltzTraP2 26.3.1", "known_error": "In our tests on 28 metals, its plasma frequencies missed the measured ones by 13% in the median and were mostly too high, most of all in the magnets Fe and FeSn, at 1.7 and 2.6 times the measured."}, "notes": ["BoltzTraP2 interpolated the bands from 321 irreducible k-points. The sums over the Fermi surface are at 300 K, without spin–orbit coupling. The plasma frequency is Drude's, unscreened. All electrons are taken to have one mean free path λ, which isn't calculated. Correlations that make electrons heavier are left out."], "values": {"plasma_frequency_eV": 1.98, "rms_fermi_velocity_1e5_m_per_s": 3.21, "resistivity_times_mean_free_path_1e-16_ohm_m2": 42.5, "lowest_plasma_frequency_eV": 1.56, "highest_plasma_frequency_eV": 2.24, "resistivity_times_mean_free_path_along_best_axis_1e-16_ohm_m2": 34.6, "resistivity_times_mean_free_path_along_worst_axis_1e-16_ohm_m2": 67.1}, "structure": {"cell": {"a": 17.177, "b": 7.036, "c": 7.988, "beta": 96.68}, "sites": [["Sr", "4e", 0, 0.0625, 0.25], ["Sr", "8f", 0.0896, 0.3976, 0.9139], ["Sr", "8f", 0.2142, 0.0788, 0.325], ["Rh", "8f", 0.1114, 0.2195, 0.5832]], "relaxed_in": "r²SCAN", "starting_structure": "a calculated one from the Alexandria database"}, "ground_state": {"method": "r²SCAN", "program": "dft", "energy_above_hull_meV_per_atom": 0, "magnetic_order": "none"}, "notes_on_the_results": {"notes": ["The plasma frequency is 2.24 eV along b, 2.07 at 27° from [10−1] and 1.56 at 13° from [101], with a root mean square of 1.98. On their own k-mesh, these sums have 0.50 states per eV and atom at the Fermi level.", "The resistivity times λ is 34.6 × 10⁻¹⁶ Ω m² along b, 37.4 at 26° from [10−1] and 67.1 at 14° from [101], with a harmonic mean of 42.5."]}, "run_times": {"this_property": ["r²SCAN single point with band energies, 5 runs (14 atoms, 100 k-points): from 18 s (bands at 50 k-points) to 44 s (bands at 320 k-points) on 16 vCPUs (AMD EPYC), summing to 2.5 min.", "BoltzTraP2, band interpolation and Boltzmann transport, 3 runs (14 atoms, 7 bands): from 2 s (50 irreducible k-points) to 2 s (321 irreducible k-points) on 4 vCPUs (AMD EPYC), summing to 6 s.", "Together these used 40 vCPU-minutes."]}}